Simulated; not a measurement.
{"material": "amorphous Al₃O₃N", "nominal_atomic_percent": {"Al": 42.86, "N": 14.29, "O": 42.86}, "how_its_cells_were_made": "The learned potential PET-MAD-S 1.6 cooled 6 melts of about 98 atoms (starting temperature 3500 to 3800 K) at 78 to 250 K/ps, with its pressure corrected to DFT's, to 45% of their starting temperature, and then to 300 K in a few ps. VASP, in r²SCAN+rVV10 without spin, then relaxed each glass's atoms and volume at 0 K. Springs kept the hot anions from pairing. So fast a quench leaves more disorder than a real glass has, and the composition may really crystallise or unmix.", "cell": "Number 3 of 6. One cell's values scatter about the glass's.", "atoms_in_the_cell": {"Al": 42, "N": 14, "O": 42}, "structure": {"method": "A learned potential's quench, last relaxed in r²SCAN+rVV10 by our DFT code.", "cubic_cell_side_angstrom": 10.236, "positions_angstrom": {"Al": [[5.76, 4.4, 4.42], [0.19, 10.06, 3.67], [7.39, 6.5, 5.4], [5.18, 8.66, 4.95], [2.87, 0.88, 4.24], [6.84, 5.77, 8.19], [8.08, 9.47, 5.92], [6.51, 2.87, 9.72], [2.46, 7.55, 6.51], [9.21, 6.44, 0.19], [0.47, 6.18, 5.29], [2.41, 0.01, 1.44], [3.75, 9.79, 7.26], [7.45, 5.08, 2.02], [5.29, 0.37, 10.03], [8.55, 0.59, 8.96], [3.37, 3.43, 9.63], [0.93, 6.06, 8.69], [3.14, 2.45, 6.95], [2.93, 4.82, 5.02], [2.57, 7.81, 3.25], [0.32, 9.2, 9.83], [5.14, 9.85, 2.67], [4.0, 3.53, 2.62], [5.79, 7.19, 10.18], [8.63, 7.71, 8.25], [0.81, 0.28, 6.59], [5.8, 6.89, 2.79], [7.08, 2.3, 2.42], [0.58, 2.78, 5.01], [5.58, 1.3, 5.57], [5.52, 3.92, 6.96], [3.25, 8.32, 9.64], [7.69, 9.43, 1.39], [0.54, 5.29, 2.58], [1.15, 2.32, 2.2], [9.32, 3.59, 0.29], [3.66, 5.78, 8.16], [2.92, 5.83, 0.82], [8.04, 2.34, 5.35], [8.63, 7.48, 3.14], [0.9, 1.69, 9.35]], "N": [[6.89, 5.66, 3.71], [5.27, 6.42, 8.63], [1.07, 4.56, 4.47], [4.51, 8.07, 3.3], [10.14, 7.54, 9.31], [7.56, 3.45, 0.97], [1.88, 6.45, 2.18], [1.38, 1.31, 0.77], [2.37, 5.12, 9.39], [1.88, 1.6, 5.77], [4.69, 0.32, 4.35], [9.1, 6.05, 1.96], [6.95, 8.28, 5.18], [2.0, 9.72, 3.22]], "O": [[3.6, 4.15, 1.08], [0.31, 3.75, 1.65], [2.07, 9.37, 6.85], [4.13, 3.82, 8.01], [6.04, 5.34, 6.06], [8.14, 2.71, 3.69], [6.07, 5.98, 1.27], [0.28, 0.25, 8.41], [4.01, 7.28, 0.56], [0.7, 6.42, 6.97], [4.17, 0.12, 1.31], [6.9, 1.16, 9.28], [7.12, 8.06, 2.37], [8.29, 9.38, 7.73], [3.19, 5.85, 6.41], [8.95, 9.82, 0.16], [4.47, 1.16, 6.96], [9.52, 2.58, 6.16], [9.43, 2.22, 9.41], [6.73, 0.55, 2.13], [9.74, 5.0, 9.55], [7.65, 6.84, 9.58], [7.28, 0.79, 5.77], [4.12, 4.96, 3.7], [5.61, 3.06, 3.06], [0.28, 1.63, 3.58], [4.12, 9.7, 8.96], [3.91, 3.42, 5.64], [6.33, 2.96, 5.66], [4.84, 2.25, 10.01], [2.77, 2.33, 3.06], [2.64, 7.39, 8.32], [4.2, 8.39, 6.33], [2.28, 2.33, 8.54], [9.28, 9.13, 2.73], [6.24, 9.03, 0.23], [1.8, 7.36, 4.83], [9.83, 9.86, 5.42], [6.77, 3.95, 8.31], [8.07, 6.49, 7.12], [9.18, 6.78, 4.68], [1.9, 9.01, 0.28]]}}, "density": {"method": "The volume that VASP's r²SCAN+rVV10 gave after the learned potential's quench.", "known_error": "It was 4% from the measured density (root mean square) in 45 oxide glasses and dense films.", "g_per_cm3": 3.1}, "thermal_conductivity": {"method": "Calculated by the harmonic theory of Allen and Feldman, in r²SCAN+rVV10 without spin, by our plane-wave PAW DFT code. That relaxed the cell's atoms again at its volume, to 0.003 eV/Å, and found its force constants by perturbation theory, at 500 eV and Γ. They were interpolated to 4×4×4 wavevectors, with the long-ranged forces of the Born charges. A mode's diffusivity sums its couplings to the others by the heat flux, and we gave that sum's delta function a Gaussian's standard deviation of 1.6 meV, which is four spacings of the lower half of the modes. The modes have Bose–Einstein statistics, and the structure is frozen at every temperature. Anharmonicity, the long free paths of sound waves, any electrons' heat and a film's interfaces are left out.", "known_error": "It usually reads low, and it failed its check on films. For about 55 bulk oxide glasses at room temperature, it gave a median 0.8 of the measured value, and 0.65 to 1.1 for eight in ten. About a quarter of those were measured as diffusivities, which we multiplied by our own heat capacities. For 19 oxide and nitride films the median was 0.8 too, but that range was 0.5 to 1.6, and it predicted the changes between one laboratory's films no better than assuming none. In–Zn and In–Ga–Zn oxides read 0.45 to 0.75, and no oxide of Hf or Zr could be checked. Other temperatures are nearly unchecked, and the cold values can be much lower still, as Si₃N₄'s was at 100 K.", "cautions": ["Some of these results are doubtful; see the notes after them."], "at_300_k_w_per_m_k": 1.53, "along_x_y_and_z_at_300_k_w_per_m_k": [1.56, 1.49, 1.55], "by_temperature_w_per_m_k": {"100 K": 0.588, "150 K": 0.934, "200 K": 1.2, "250 K": 1.39, "300 K": 1.53, "400 K": 1.72, "500 K": 1.82, "600 K": 1.89}, "notes_on_the_results": {"cautions": ["In this cell, halving or doubling the Gaussian changes the value at 100 K by 11%."]}}, "dielectric_response": {"method": "Perturbation theory in r²SCAN+rVV10 by our DFT code, on a shifted 2×2×2 mesh, with the ions' part from the harmonic modes at Γ. One soft mode can dominate that part in a cell.", "known_error": "These weren't themselves checked against measurements. In 356 oxide cells both constants were a median 2% above those of a method in VASP, whose static constant erred by about 25% against measured oxides. That one was 1.6 to 1.8 times too high for five of nine films with much La or Zr, and only 0.4 to 0.6 of the four highest measured constants, those of Nb₂O₅, SrTa₂O₆, LaLuO₃ and a bismuth borate.", "electronic_dielectric_constant": 3.22, "static_dielectric_constant": 10.3, "mean_born_charges_e": {"Al": 2.69, "N": -2.22, "O": -1.95}}, "notes_on_the_results": {"remarks": ["1 of the 6 melts showed Bragg peaks at first, and ended amorphous only when cooled again, faster."]}, "run_times": ["r²SCAN+rVV10 relaxation, perturbation theory with a field and Allen–Feldman sums in our DFT code (98 atoms): 297 s on 16 vCPUs (AMD EPYC)."]}